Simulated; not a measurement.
{"series": "Zn0.67Mg0.33O with 2n Y on cation sites and n cation vacancies, in a cell of 48 formula units, stress-free", "what_changes": "the number n", "about": "These values are gathered from the members' own records, and the series may have further members that aren't given here. A pair of members is compared in the methods that have both. The methods disagree on it if two put it in opposite orders, each by more than any stated margin, and it's otherwise too close to tell if one is within that margin. Signs are counted likewise. A percentage is null where the mean size is within the margin. Agreement between methods doesn't show that they're right.", "quantities": [{"quantity": "the rock salt phase's energy over the wurtzite phase's, in meV per formula unit", "methods_and_checks": ["DFT, from structures that the learned potential PET-MAD proposed. Each semilocal functional has its own relaxations, and any other method is a single point on those of r²SCAN+rVV10. Rock salt's cations are always quasi-random. The nearest checks against measurements follow, for r²SCAN+rVV10. The dopant's share past which rock salt is lower than wurtzite, against where it first appears in films: 33% off on 4 values (mark 25%). This missed our marks. It's 49% against 35 to 40% in AlScN, 37% against 58% in ZnMgO, and 19% against 30% in AlCrN."], "members": [{"member": "n = 0 (Zn32Mg16O48)", "r²SCAN+rVV10": 15.5, "r²SCAN": 65.0, "PBEsol": 72.9, "LDA": 50.8, "HSE06": 116.6}, {"member": "n = 1 (Zn29Mg16Y2O48)", "r²SCAN+rVV10": -11.2, "r²SCAN": 35.9, "PBEsol": 39.3, "LDA": 16.2, "HSE06": 83.6}, {"member": "n = 2 (Zn26Mg16Y4O48)", "r²SCAN+rVV10": -40.3, "r²SCAN": 2.4, "PBEsol": 1.8, "LDA": -19.6, "HSE06": 43.5}, {"member": "n = 3 (Zn23Mg16Y6O48)", "r²SCAN+rVV10": -63.2, "r²SCAN": -24.1, "PBEsol": -25.0, "LDA": -45.8, "HSE06": 10.4}], "agreement": {"margin": 2.0, "all methods": {"on_each_member's_sign": {"agree": 1, "disagree": 3}, "on_each_pair's_order": {"agree": 6, "disagree": 0}}, "r²SCAN against r²SCAN+rVV10": {"on_each_member's_sign": {"agree": 2, "disagree": 2}, "on_each_pair's_order": {"agree": 6, "disagree": 0}, "mean_difference": 44.6, "mean_absolute_difference_as_percent_of_the_mean_size": 137.0, "mean_absolute_difference_in_changes_between_members_as_percent_of_their_mean_size": 13.4}, "PBEsol against r²SCAN+rVV10": {"on_each_member's_sign": {"agree": 2, "disagree": 1, "too_close_to_tell": 1}, "on_each_pair's_order": {"agree": 6, "disagree": 0}, "mean_difference": 47.0, "mean_absolute_difference_as_percent_of_the_mean_size": 144.5, "mean_absolute_difference_in_changes_between_members_as_percent_of_their_mean_size": 24.9}, "LDA against r²SCAN+rVV10": {"on_each_member's_sign": {"agree": 3, "disagree": 1}, "on_each_pair's_order": {"agree": 6, "disagree": 0}, "mean_difference": 25.2, "mean_absolute_difference_as_percent_of_the_mean_size": 77.4, "mean_absolute_difference_in_changes_between_members_as_percent_of_their_mean_size": 22.8}, "HSE06 against r²SCAN+rVV10": {"on_each_member's_sign": {"agree": 1, "disagree": 3}, "on_each_pair's_order": {"agree": 6, "disagree": 0}, "mean_difference": 88.3, "mean_absolute_difference_as_percent_of_the_mean_size": 271.4, "mean_absolute_difference_in_changes_between_members_as_percent_of_their_mean_size": 35.3}}}, {"quantity": "the wurtzite phase's gap, in eV", "methods_and_checks": ["DFT, from structures that the learned potential PET-MAD proposed. Each semilocal functional has its own relaxations, and any other method is a single point on those of r²SCAN+rVV10. The gap counts a defect's level. The nearest checks against measurements follow. The HSE06 gap, against AlScN, AlBN, AlYN and ZnMgO films: 12% off on 13 values (mark 10%); the changes are 39% off; 7 of 8 go the right way. This missed our marks."], "members": [{"member": "n = 0 (Zn32Mg16O48)", "r²SCAN+rVV10": 2.03, "r²SCAN": 2.07, "PBEsol": 1.48, "LDA": 1.59, "HSE06": 3.34}, {"member": "n = 1 (Zn29Mg16Y2O48)", "r²SCAN+rVV10": 1.94, "r²SCAN": 1.96, "PBEsol": 1.38, "LDA": 1.52, "HSE06": 3.13}, {"member": "n = 2 (Zn26Mg16Y4O48)", "r²SCAN+rVV10": 2.0, "r²SCAN": 2.0, "PBEsol": 1.44, "LDA": 1.58, "HSE06": 3.17}, {"member": "n = 3 (Zn23Mg16Y6O48)", "r²SCAN+rVV10": 2.3, "r²SCAN": 2.28, "PBEsol": 1.71, "LDA": 1.88, "HSE06": 3.44}], "agreement": {"margin": 0.03, "all methods": {"on_each_member's_sign": {"agree": 4, "disagree": 0}, "on_each_pair's_order": {"agree": 5, "disagree": 0, "too_close_to_tell": 1}}, "r²SCAN against r²SCAN+rVV10": {"on_each_member's_sign": {"agree": 4, "disagree": 0}, "on_each_pair's_order": {"agree": 5, "disagree": 0, "too_close_to_tell": 1}, "mean_difference": 0.01, "mean_absolute_difference_as_percent_of_the_mean_size": 1.0, "mean_absolute_difference_in_changes_between_members_as_percent_of_their_mean_size": 18.0}, "PBEsol against r²SCAN+rVV10": {"on_each_member's_sign": {"agree": 4, "disagree": 0}, "on_each_pair's_order": {"agree": 5, "disagree": 0, "too_close_to_tell": 1}, "mean_difference": -0.565, "mean_absolute_difference_as_percent_of_the_mean_size": 27.3, "mean_absolute_difference_in_changes_between_members_as_percent_of_their_mean_size": 10.8}, "LDA against r²SCAN+rVV10": {"on_each_member's_sign": {"agree": 4, "disagree": 0}, "on_each_pair's_order": {"agree": 5, "disagree": 0, "too_close_to_tell": 1}, "mean_difference": -0.425, "mean_absolute_difference_as_percent_of_the_mean_size": 20.6, "mean_absolute_difference_in_changes_between_members_as_percent_of_their_mean_size": 5.4}, "HSE06 against r²SCAN+rVV10": {"on_each_member's_sign": {"agree": 4, "disagree": 0}, "on_each_pair's_order": {"agree": 5, "disagree": 0, "too_close_to_tell": 1}, "mean_difference": 1.2, "mean_absolute_difference_as_percent_of_the_mean_size": 58.2, "mean_absolute_difference_in_changes_between_members_as_percent_of_their_mean_size": 47.7}}}, {"quantity": "the barrier to uniform reversal by the layered hexagonal structure, in meV per formula unit", "methods_and_checks": ["DFT, from structures that the learned potential PET-MAD proposed. Each semilocal functional has its own relaxations, and any other method is a single point on those of r²SCAN+rVV10. A barrier is its top over the starting state, so it leaves out the larger climb from any lower structure on the way. Barriers have no measured values. The nearest checks against measurements follow, for r²SCAN+rVV10. The steepest slope of a uniform reversal's energy against its polarisation, in stress-free cells, against alloy films' coercive fields: 4.0 times as large on 9 values (mark 50%). This missed our marks. In clamped AlScN it's 6 times. Films switch by nuclei and moving walls. That slope's relative changes, against those of coercive fields: the changes are 39% off; 12 of 14 go the right way. This met our marks."], "members": [{"member": "n = 0 (Zn32Mg16O48)", "r²SCAN+rVV10": 51.2, "r²SCAN": 59.8, "PBEsol": 59.3, "LDA": 56.4, "HSE06": 70.0}, {"member": "n = 1 (Zn29Mg16Y2O48)", "r²SCAN+rVV10": 28.8, "r²SCAN": 36.2, "PBEsol": 36.0, "LDA": 32.6, "HSE06": 43.8}, {"member": "n = 2 (Zn26Mg16Y4O48)", "note": "Its own record lists a doubt. On the route by the layered hexagonal structure, in r²SCAN+rVV10, r²SCAN, PBEsol and LDA, an atom ends on another site than its own, as when it fills a vacancy. That hop is part of the route's energies and of the charge that it moves.", "r²SCAN+rVV10": 47.6, "r²SCAN": 54.4, "PBEsol": 52.3, "LDA": 50.1, "HSE06": 60.9}, {"member": "n = 3 (Zn23Mg16Y6O48)", "note": "No value, as the reversed state had 2 of its 24 columns turn back."}], "agreement": {"margin": 2.0, "all methods": {"on_each_member's_sign": {"agree": 3, "disagree": 0}, "on_each_pair's_order": {"agree": 3, "disagree": 0}}, "r²SCAN against r²SCAN+rVV10": {"on_each_member's_sign": {"agree": 3, "disagree": 0}, "on_each_pair's_order": {"agree": 3, "disagree": 0}, "mean_difference": 7.6, "mean_absolute_difference_as_percent_of_the_mean_size": 17.9, "mean_absolute_difference_in_changes_between_members_as_percent_of_their_mean_size": 8.0}, "PBEsol against r²SCAN+rVV10": {"on_each_member's_sign": {"agree": 3, "disagree": 0}, "on_each_pair's_order": {"agree": 3, "disagree": 0}, "mean_difference": 6.67, "mean_absolute_difference_as_percent_of_the_mean_size": 15.7, "mean_absolute_difference_in_changes_between_members_as_percent_of_their_mean_size": 15.2}, "LDA against r²SCAN+rVV10": {"on_each_member's_sign": {"agree": 3, "disagree": 0}, "on_each_pair's_order": {"agree": 3, "disagree": 0}, "mean_difference": 3.83, "mean_absolute_difference_as_percent_of_the_mean_size": 9.0, "mean_absolute_difference_in_changes_between_members_as_percent_of_their_mean_size": 12.1}, "HSE06 against r²SCAN+rVV10": {"on_each_member's_sign": {"agree": 3, "disagree": 0}, "on_each_pair's_order": {"agree": 3, "disagree": 0}, "mean_difference": 15.7, "mean_absolute_difference_as_percent_of_the_mean_size": 36.9, "mean_absolute_difference_in_changes_between_members_as_percent_of_their_mean_size": 24.6}}}, {"quantity": "the barrier on the lowest free path found, in meV per formula unit", "methods_and_checks": ["DFT, from structures that the learned potential PET-MAD proposed. Each semilocal functional has its own relaxations, and any other method is a single point on those of r²SCAN+rVV10. A barrier is its top over the starting state, so it leaves out the larger climb from any lower structure on the way. On a free path the rows of atoms needn't reverse in step, so its barrier depends on the cell's size. The main method is r²SCAN+rVV10. The other methods have only the saddle that is highest in the main one. Barriers have no measured values. The nearest checks against measurements follow, for r²SCAN+rVV10. The steepest slope of a uniform reversal's energy against its polarisation, in stress-free cells, against alloy films' coercive fields: 4.0 times as large on 9 values (mark 50%). This missed our marks. In clamped AlScN it's 6 times. Films switch by nuclei and moving walls. That slope's relative changes, against those of coercive fields: the changes are 39% off; 12 of 14 go the right way. This met our marks."], "members": [{"member": "n = 0 (Zn32Mg16O48)", "note": "Its rows are in step at its top.", "r²SCAN+rVV10": 51.1, "r²SCAN": 59.8, "PBEsol": 59.3, "LDA": 56.3, "HSE06": 70.0}, {"member": "n = 1 (Zn29Mg16Y2O48)", "r²SCAN+rVV10": 25.3, "r²SCAN": 32.5, "PBEsol": 32.2, "LDA": 28.7, "HSE06": 39.9}, {"member": "n = 2 (Zn26Mg16Y4O48)", "note": "The free path began as the route by the layered hexagonal structure. Its own record lists a doubt. In r²SCAN and PBEsol no saddle was found near the free path's top, so it has no value there. On the route by the layered hexagonal structure, in r²SCAN+rVV10, r²SCAN, PBEsol and LDA, an atom ends on another site than its own, as when it fills a vacancy. That hop is part of the route's energies and of the charge that it moves.", "r²SCAN+rVV10": 39.8, "LDA": 41.9, "HSE06": 53.8}, {"member": "n = 3 (Zn23Mg16Y6O48)", "note": "No value, for a reason that its own record gives."}], "agreement": {"margin": 2.0, "all methods": {"on_each_member's_sign": {"agree": 3, "disagree": 0}, "on_each_pair's_order": {"agree": 3, "disagree": 0}}, "LDA against r²SCAN+rVV10": {"on_each_member's_sign": {"agree": 3, "disagree": 0}, "on_each_pair's_order": {"agree": 3, "disagree": 0}, "mean_difference": 3.57, "mean_absolute_difference_as_percent_of_the_mean_size": 9.2, "mean_absolute_difference_in_changes_between_members_as_percent_of_their_mean_size": 12.0}, "HSE06 against r²SCAN+rVV10": {"on_each_member's_sign": {"agree": 3, "disagree": 0}, "on_each_pair's_order": {"agree": 3, "disagree": 0}, "mean_difference": 15.8, "mean_absolute_difference_as_percent_of_the_mean_size": 40.9, "mean_absolute_difference_in_changes_between_members_as_percent_of_their_mean_size": 19.0}, "r²SCAN against r²SCAN+rVV10": {"on_each_member's_sign": {"agree": 2, "disagree": 0}, "on_each_pair's_order": {"agree": 1, "disagree": 0}, "mean_difference": 7.95, "mean_absolute_difference_as_percent_of_the_mean_size": 20.8, "mean_absolute_difference_in_changes_between_members_as_percent_of_their_mean_size": 5.8}, "PBEsol against r²SCAN+rVV10": {"on_each_member's_sign": {"agree": 2, "disagree": 0}, "on_each_pair's_order": {"agree": 1, "disagree": 0}, "mean_difference": 7.55, "mean_absolute_difference_as_percent_of_the_mean_size": 19.8, "mean_absolute_difference_in_changes_between_members_as_percent_of_their_mean_size": 5.0}}}, {"quantity": "the polarisation that reverses by the layered hexagonal structure, in μC/cm²", "methods_and_checks": ["DFT, from structures that the learned potential PET-MAD proposed. Each semilocal functional has its own relaxations, and any other method is a single point on those of r²SCAN+rVV10. The nearest checks against measurements follow, for r²SCAN+rVV10. The polarisation, against the remanent one of AlScN, AlBN, AlYN, AlGdN, GaScN and ZnMgO films: 7% off on 15 values (mark 10%); the changes are 37% off; 6 of 6 go the right way. This met our marks."], "members": [{"member": "n = 0 (Zn32Mg16O48)", "r²SCAN+rVV10": 82.5, "r²SCAN": 82.2, "PBEsol": 82.6, "LDA": 84.9}, {"member": "n = 1 (Zn29Mg16Y2O48)", "r²SCAN+rVV10": 72.3, "r²SCAN": 72.5, "PBEsol": 72.8, "LDA": 74.5}, {"member": "n = 2 (Zn26Mg16Y4O48)", "note": "Its own record lists a doubt. On the route by the layered hexagonal structure, in r²SCAN+rVV10, r²SCAN, PBEsol and LDA, an atom ends on another site than its own, as when it fills a vacancy. That hop is part of the route's energies and of the charge that it moves.", "r²SCAN+rVV10": 78.4, "r²SCAN": 78.2, "PBEsol": 78.6, "LDA": 80.4}, {"member": "n = 3 (Zn23Mg16Y6O48)", "note": "No value, as the reversed state had 2 of its 24 columns turn back."}], "agreement": {"margin": 0.3, "all methods": {"on_each_member's_sign": {"agree": 3, "disagree": 0}, "on_each_pair's_order": {"agree": 3, "disagree": 0}}, "r²SCAN against r²SCAN+rVV10": {"on_each_member's_sign": {"agree": 3, "disagree": 0}, "on_each_pair's_order": {"agree": 3, "disagree": 0}, "mean_difference": -0.1, "mean_absolute_difference_as_percent_of_the_mean_size": 0.3, "mean_absolute_difference_in_changes_between_members_as_percent_of_their_mean_size": 4.9}, "PBEsol against r²SCAN+rVV10": {"on_each_member's_sign": {"agree": 3, "disagree": 0}, "on_each_pair's_order": {"agree": 3, "disagree": 0}, "mean_difference": 0.267, "mean_absolute_difference_as_percent_of_the_mean_size": 0.3, "mean_absolute_difference_in_changes_between_members_as_percent_of_their_mean_size": 3.9}, "LDA against r²SCAN+rVV10": {"on_each_member's_sign": {"agree": 3, "disagree": 0}, "on_each_pair's_order": {"agree": 3, "disagree": 0}, "mean_difference": 2.2, "mean_absolute_difference_as_percent_of_the_mean_size": 2.8, "mean_absolute_difference_in_changes_between_members_as_percent_of_their_mean_size": 3.9}}}]}